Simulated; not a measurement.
{"formula": "Y2NiZnC", "space_group": "P4/mmm", "property": "plasma frequency and Fermi velocity", "method": {"name": "r²SCAN", "program": "The DFT code and BoltzTraP2 26.3.1", "known_error": "In our tests on 28 metals, its plasma frequencies missed the measured ones by 13% in the median and were mostly too high, most of all in the magnets Fe and FeSn, at 1.7 and 2.6 times the measured."}, "notes": ["BoltzTraP2 interpolated the bands from 1365 irreducible k-points. The sums over the Fermi surface are at 300 K, without spin–orbit coupling. The plasma frequency is Drude's, unscreened. All electrons are taken to have one mean free path λ, which isn't calculated. Correlations that make electrons heavier are left out."], "structure": {"cell": {"a": 4.979, "c": 3.652}, "sites": [["Y", "2e", 0, 0.5, 0.5], ["Ni", "1a", 0, 0, 0], ["Zn", "1c", 0.5, 0.5, 0], ["C", "1b", 0, 0, 0.5]], "relaxed_in": "r²SCAN", "starting_structure": "a calculated one from the Alexandria database"}, "values": {"plasma_frequency_eV": 3.99, "rms_fermi_velocity_1e5_m_per_s": 3.92, "resistivity_times_mean_free_path_1e-16_ohm_m2": 12.9, "lowest_plasma_frequency_eV": 3.79, "highest_plasma_frequency_eV": 4.36, "resistivity_times_mean_free_path_along_best_axis_1e-16_ohm_m2": 10.4, "resistivity_times_mean_free_path_along_worst_axis_1e-16_ohm_m2": 14.7}, "ground_state": {"method": "r²SCAN", "program": "dft", "energy_above_hull_meV_per_atom": 76, "magnetic_order": "none"}, "notes_on_the_results": {"notes": ["The plasma frequency is 3.79 eV in the ab plane and 4.36 along c, with a root mean square of 3.99. On their own k-mesh, these sums have 0.72 states per eV and atom at the Fermi level.", "The resistivity times λ is 14.7 × 10⁻¹⁶ Ω m² in the ab plane and 10.4 along c, with a harmonic mean of 12.9."]}, "run_times": {"this_property": ["r²SCAN single point with band energies, 5 runs (5 atoms, 448 k-points): from 7 s (bands at 90 k-points) to 14 s (bands at 320 k-points) on 4 vCPUs (AMD EPYC), summing to 55 s.", "r²SCAN single point with band energies, 2 runs (5 atoms, 448 k-points): 6 s (bands at 532 k-points) and 10 s (bands at 1,365 k-points) on 16 vCPUs (AMD EPYC).", "BoltzTraP2, band interpolation and Boltzmann transport, 4 runs (5 atoms): from 4 s (4 bands, 90 irreducible k-points) to 13 s (5 bands, 1,365 irreducible k-points) on 4 vCPUs (Intel Xeon), summing to 27 s.", "Together these used 9.7 vCPU-minutes."]}}